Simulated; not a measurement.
{"formula": "La2Mg3In4", "space_group": "Cmce", "property": "electric field gradients and quadrupole couplings", "method": {"name": "r²SCAN", "program": "dft", "known_error": "In our tests on 74 crystals, 83 quadrupole couplings of various elements lay typically 10% from the measured ones, and within 25% four times in five, though small ones can be far off."}, "notes": ["The gradients are for atoms at rest. Vzz is the tensor's principal value of largest size. A coupling is the size of eQVzz/h, for the isotope's tabulated quadrupole moment Q (Stone, IAEA, INDC(NDS)-0833, 2021). A site's number counts its element's sites in the structure's order.", "Spin–orbit coupling is left out, which can move the gradients at and beside In. In our tests it moved some heavy elements' by next to nothing, and Bi's in Bi₂Se₃ by over half."], "caution": "Some of these results are doubtful; see the notes after them.", "structure": {"cell": {"a": 6.528, "b": 17.214, "c": 8.488}, "sites": [["La", "8f", 0, 0.1028, 0.4015], ["Mg", "4a", 0, 0, 0], ["Mg", "8e", 0.25, 0.2662, 0.25], ["In", "8e", 0.25, 0.4371, 0.25], ["In", "8f", 0, 0.1727, 0.0171]], "relaxed_in": "r²SCAN", "starting_structure": "a calculated one from the Alexandria database"}, "values": {"sites": {"La": {"Vzz_1e21_V_per_m2": 7.06, "asymmetry": 0.17, "isotope": "139La", "quadrupole_coupling_size_MHz": 35.1, "highest_NQR_line_MHz": 7.51}, "Mg1": {"Vzz_1e21_V_per_m2": -0.2, "asymmetry": 0.48, "isotope": "25Mg", "quadrupole_coupling_size_MHz": 0.98, "highest_NQR_line_MHz": 0.282}, "Mg2": {"Vzz_1e21_V_per_m2": 1.23, "asymmetry": 0.28, "isotope": "25Mg", "quadrupole_coupling_size_MHz": 5.93, "highest_NQR_line_MHz": 1.75}, "In1": {"Vzz_1e21_V_per_m2": 10.7, "asymmetry": 0.51, "Vzz_axis": "at 38° to its shortest bond (to Mg)", "isotope": "115In", "quadrupole_coupling_size_MHz": 200, "highest_NQR_line_MHz": 32.6}, "In2": {"Vzz_1e21_V_per_m2": 7.4, "asymmetry": 0.57, "Vzz_axis": "at 38° to its shortest bond (to Mg)", "isotope": "115In", "quadrupole_coupling_size_MHz": 138, "highest_NQR_line_MHz": 22.4}}}, "ground_state": {"method": "r²SCAN", "program": "dft", "energy_above_hull_meV_per_atom": 56, "magnetic_order": "none"}, "notes_on_the_results": {"notes": ["By Löwdin's projections, In1's p orbital along the axis of Vzz holds 0.72 electrons, and the two across it 0.93 each on average; In2's p orbital along the axis of Vzz holds 0.85 electrons, and the two across it 0.98 each on average. These counts move charge from anions to cations, so they compare only between sites with like neighbours, and to about 0.03 electron. In our tests such counts followed large changes of a gradient, but not always those of about 10%.", "At La, Mg1 and Mg2, a coarser mesh of k-points may change the gradient by up to a quarter, or by 0.04 × 10²¹ V/m² where it is small."]}, "run_times": {"this_property": ["r²SCAN single point with electric field gradients, 2 runs (18 atoms): 13 s (192 k-points) and 27 s (384 k-points) on 16 vCPUs (AMD EPYC).", "r²SCAN single point (18 atoms, 192 k-points): 26 s on 16 vCPUs (AMD EPYC).", "Together these used 18 vCPU-minutes."]}}